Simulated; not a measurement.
{"formula": "Pb2ZrTiO6", "space_group": "R3m", "property": "point defect", "of": {"defect": "Cr on Pb's site", "site": ["Pb", "3a", 0, 0, 0]}, "method": {"name": "DD-RSH-CAM supercell at one k-point, with the atoms relaxed from where r²SCAN left them after a search in PBEsol, and corrected for its size", "program": "VASP 6.6.1, with our DFT code for the band gap and the permittivities, and pydefect 0.10.1 for the correction", "known_error": "Only four levels of V to Ni in semiconductors were checked, which were 0.5 eV from measured ones on average and up to 1.2; those tests had no relaxation in the hybrid. This method failed a later check on 3d metals on a host atom's site, though it would have passed without the cases in Ge. It missed 4 of 13 measured levels, and we allowed at most a fifth. With each missed one put at a band edge, it was off by 27% of the gap on average, and a guess of mid-gap by 28%. That leaves out 32 more, which it hadn't settled or hadn't been run for. Of the 8 in hosts other than Ge it missed 1, and was off by 19%, against that guess's 23%."}, "notes": ["An element's sites are numbered in the order in which the structure lists them.", "The remaining notes are on the crystal's structure and ground state.", "In a wide-gap oxide of Ti, V, Nb, Ta, Mo or W, the gap in r²SCAN is typically 0 to 15% below the measured edge of absorption, by our tests."], "caution": "Some of these results are doubtful; see the notes after them.", "values": {"stable_charges": null, "transition_levels": null}, "structure": {"cell": {"a": 5.735, "c": 14.245}, "sites": [["Pb", "3a", 0, 0, 0], ["Pb", "3a", 0, 0, 0.4975], ["Zr", "3a", 0, 0, 0.7296], ["Ti", "3a", 0, 0, 0.2297], ["O", "9b", 0.1667, 0.8333, 0.2936], ["O", "9b", 0.1768, 0.8232, 0.7987]], "relaxed_in": "r²SCAN", "starting_structure": "a calculated one from the Materials Project"}, "ground_state": {"method": "r²SCAN", "program": "our DFT code", "energy_above_hull_meV_per_atom": 31, "magnetic_order": "none"}, "notes_on_the_results": {"notes": ["Charges from +4 to −4 were calculated, in a supercell of 60 atoms whose images lie 10.0 Å apart. There, at one mean-value k-point, away from Γ, VASP relaxed 85 defect structures with PBEsol, and then, with r²SCAN, the best at each charge that the defect held. A relaxation stops, often at its first step in the second functional, once it is predicted to gain under 4 meV more in the first or 8 meV in the second, and that gain is counted. One that runs out of steps may have up to 50 meV left. The size correction (after Kumagai and Oba) uses a static permittivity of 30 to 171 by axis. Each of two sites of Pb had its own search through the charges. The numbers here are for the site Pb1, on which the defect costs least in r²SCAN, to within 0.05 eV, at a charge of 0.", "VASP then relaxed the perfect cell and nine of the defect's structures in DD-RSH-CAM, on the same lattice. The perfect cell's atoms moved by up to 0.05 Å, which gained 0.11 eV, and the defect's structures were given the same moves beforehand. The valence-band top is the perfect cell's highest level, moved by r²SCAN's step from its k-point to the true top. The gap of 4.36 eV is DD-RSH-CAM's by our DFT code on r²SCAN's structure, less the 0.01 eV by which relaxing narrowed it at the cell's k-point. These values leave out spin–orbit coupling, which narrows the ground state's gap by 0.04 eV. DD-RSH-CAM's share of exact exchange falls from 100% at short range to 16% at long range, which is the inverse of the crystal's electronic permittivity, and is half way between at 0.3 Å. Where a band edge is made of d levels whose shell isn't full, DD-RSH-CAM's gap can be far too wide: by 1 to 3 eV in the monoxides from MnO to NiO (Liu et al., 2020, J. Phys.: Condens. Matter 32, 015502). In our tests it is 0.7 eV too wide in TiO₂, whose shell is empty, and in LiCoO₂, whose cobalt has no moment, it is 6.5 eV where HSE06 gives 4.2.", "With r²SCAN, VASP also ran the states that are stable or nearly so in a larger supercell, of 130 atoms whose images lie 12.8 Å apart, but not every run there finished and came to rest. So they all keep the first cell's energies.", "Its levels in DD-RSH-CAM aren't settled, since not every run finished soundly.", "Counting from the valence-band top, the study from r²SCAN's energies, in HSE06's gap of 3.9 eV, has (+4/+3) at 0.35 eV; (+3/+1) at 1.33 eV; (+1/0) at 2.15 eV; (0/−1) at 3.34 eV. That puts (+4/+3) 3.53 eV, (+3/+1) 2.55 eV, (+1/0) 1.74 eV and (0/−1) 0.54 eV below HSE06's conduction-band bottom.", "These further numbers aren't settled. By DD-RSH-CAM's own states, at +4, +3, +2, +1, 0, −1 and −2, (+3/+1) lies 0.70 eV above the valence-band top, (+1/0) lies 1.99 eV above the valence-band top, (0/−1) lies 1.42 eV below the conduction-band bottom and (−1/−2) lies 0.90 eV below the conduction-band bottom.", "The functionals r²SCAN and HSE06 agree that this defect can turn positive (a donor level) or negative (an acceptor level), but not on its charges: in r²SCAN it is stable at a charge of +4, +3, +1, 0 and −1; in HSE06 at +3, +1, 0 and −1. A level counts here however deep it is, and needn't dope the crystal. Further charges may be stable in r²SCAN. The defect has no settled list of charges in DD-RSH-CAM. Of the levels that can be compared, (+3/+1) differs most: r²SCAN and HSE06 put it 34% and 27% of the way up their gaps, and differ by 7% of the gap. Levels that aren't settled in DD-RSH-CAM are left out of this comparison, and the functionals may differ more on those. These results aren't independent: each hybrid starts from r²SCAN's structures and spins and tries no other charge, and r²SCAN takes HSE06's band edges.", "The remaining notes are on the crystal's structure and ground state.", "Another structure of this formula, one from the Materials Project in space group P4mm, lies 10 meV per atom below the crystal."]}, "run_times": {"this_property": ["Our DFT code, r²SCAN DFPT permittivity and Born charges with their ground state (10 atoms, 4×4×4 k-mesh, further k-points of its own for the field's response): 16 s on 4 vCPUs (AMD EPYC).", "Our DFT code, RPA@r²SCAN dielectric matrix at one q-point with its ground state (10 atoms, 4 k-points, 1,214 empty bands, 150 eV screening cutoff): 10 s on 16 vCPUs (AMD EPYC).", "Our DFT code, DD-RSH-CAM single point (10 atoms, 50 k-points): 21 s on 16 vCPUs (AMD EPYC).", "Our DFT code, DD-RSH-CAM's screened stand-in single point with band energies (10 atoms, 50 k-points, bands at 3 k-points): 44 s on 16 vCPUs (AMD EPYC).", "Our DFT code, r²SCAN single point (10 atoms, 4×4×4 k-mesh): 6 s on 4 vCPUs (AMD EPYC).", "Our DFT code, HSE06 single point with band energies (10 atoms, 50 k-points, bands at 3 k-points): 34 s on 16 vCPUs (AMD EPYC).", "Our DFT code, r²SCAN single point with band energies (10 atoms, 5×5×5 k-mesh, bands at 4 k-points): 7 s on 4 vCPUs (AMD EPYC).", "Our DFT code, r²SCAN DFPT Γ-point phonons, permittivity and Born charges with their ground state (10 atoms, 4×4×4 k-mesh, further k-points of its own for the field's response): 17 s on 16 vCPUs (AMD EPYC).", "Our DFT code, r²SCAN DFPT Γ-point phonons with their ground state (10 atoms, 320 k-points): 36 s on 16 vCPUs (AMD EPYC).", "pydefect, finite-size charge corrections, 91 runs: 2 to 5 s each on 4 vCPUs, summing to 4.2 min.", "Its runs, timed or not, include those on the perfect crystal, and the semilocal search for the defect's structures."]}}